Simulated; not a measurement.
{"formula": "K2UO2F4", "space_group": "C2/m", "property": "orbital make-up of the electronic states", "method": {"name": "r²SCAN, with Löwdin's projections of the states", "program": "our DFT code", "known_error": "In our tests on 61 crystals, our DFT code and VASP agreed within 0.05 eV on a centre and 1 point on a share nine times in ten, but another choice of orbitals often changes a share by 10 to 60% of itself, and typically moves a centre by 0.1 eV, or by 0.3 for an early metal's d and 0.7 for a metal's p."}, "notes": ["Our DFT code projects the states on free atoms' orbitals, made orthogonal by Löwdin's method, and our own script averages over energy, so counts and shares are approximate.", "A shell's centre is the mean energy of the middle 80% of its filled states, over all its element's atoms, and its marks are the means around their 10% and 90% points. Its count includes its share of the bonds, so a formally empty shell has one too.", "What a shell has below the lowest energy that is counted, as in the 2s bands of N, O and F, is left out, so its count can be short.", "Energies are from the valence-band top, and states are counted down to −12 eV, or −17 for K 3p. A shell may have gaps between its marks, so its centre is a mean and needn't be a level. Weight in a distant band can pull a mark far out, and the centre too.", "In reality the 5f states of U are much changed by spin–orbit coupling and by correlation, which are left out, so their figures are only a rough guide.", "The shares of the highest filled and the lowest empty state are means over any states that are degenerate with them. Those within 0.3 eV can differ, since a flatter band nearby can outweigh that state.", "The rest of the states lies in shells that aren't named, such as most elements' outer s, or in no orbital, as between the atoms. Most metals' empty p shells aren't projected on, so their neighbours' counts and shares take in part of that weight.", "The d shell of U is wide enough to take in part of the neighbours' states, so its weight in the filled states can be too high.", "The remaining notes are on the crystal's structure and ground state.", "Where empty 5f levels set the gap, that in r²SCAN can be far narrower than a hybrid functional's, and we haven't tested it against measurement.", "With spin–orbit coupling a gap in r²SCAN is usually too narrow, so it needn't be nearer the real one than the gap without."], "values": {"filled_shells": {"K 3p": {"electrons_per_atom": 6.0, "centre_eV": -10.68, "lower_mark_eV": -10.8, "upper_mark_eV": -10.5}, "U 6d": {"electrons_per_atom": 1.6, "centre_eV": -3.06, "lower_mark_eV": -3.5, "upper_mark_eV": -1.7}, "U 5f": {"electrons_per_atom": 2.6, "centre_eV": -1.47, "lower_mark_eV": -2.8, "upper_mark_eV": 0.0}, "O 2p": {"electrons_per_atom": 4.4, "centre_eV": -1.76, "lower_mark_eV": -3.7, "upper_mark_eV": -0.6}, "F 2p": {"electrons_per_atom": 5.5, "centre_eV": -2.35, "lower_mark_eV": -3.4, "upper_mark_eV": -1.1}}, "shares_within_0.3_eV_of_the_valence_band_top_percent": {"U 5f": 39, "O 2p": 33, "F 2p": 17, "the rest": 11}, "shares_within_0.3_eV_of_the_conduction_band_bottom_percent": {"U 5f": 99}, "shares_of_the_highest_filled_state_percent": {"U 5f": 39, "O 2p": 32, "F 2p": 18, "the rest": 10}, "shares_of_the_lowest_empty_state_percent": {"U 5f": 99}}, "structure": {"cell": {"a": 10.394, "b": 6.313, "c": 4.538, "beta": 92.82}, "sites": [["K", "4i", 0.3392, 0, 0.6831], ["U", "2a", 0, 0, 0], ["O", "4i", 0.1258, 0, 0.2905], ["F", "8j", 0.1032, 0.2649, 0.8006]], "relaxed_in": "r²SCAN", "starting_structure": "a calculated one from the Alexandria database"}, "ground_state": {"method": "r²SCAN", "program": "our DFT code", "energy_above_hull_meV_per_atom": 28, "magnetic_order": "none"}, "notes_on_the_results": {"notes": ["The highest energy at which K 3p holds most of the states is −10.44 eV, and the next band begins 6.75 eV above that."]}, "run_times": {"this_property": ["Our DFT code, r²SCAN single point with density of states (9 atoms, 150 k-points, 1,452-point k-mesh for the density of states): 25 s on 16 vCPUs (Intel Xeon)."]}}